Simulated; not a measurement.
{"material": "amorphous Al₄₃Hf₂₆La₁₇Sc₁₄ oxide", "family": "amorphous high-κ oxides", "design": {"base": "Al", "second": "Hf", "second_percent": 26, "third": "Sc", "third_percent": 14, "fourth": "La", "fourth_percent": 17, "nitrogen": 0}, "nominal_atomic_percent": {"Al": 16.35, "Hf": 9.89, "La": 6.46, "O": 61.98, "Sc": 5.32}, "method": "One cell of this glass, which learned potentials quenched from the melt and DFT then relaxed. One cell's values scatter about the glass's. Springs kept the hot anions from pairing. So fast a quench leaves more disorder than a real glass has, and the composition may really crystallise or unmix. VASP then calculated the cells in r²SCAN+rVV10 at one k-point, without spin. A cell counts as relaxed if no force is over 0.15 eV/Å. A learned potential proposes how the ions follow a strain or a field, and directions in which it slides are pinned. That can leave one cell's modulus a fifth too high. The moduli are Voigt's averages, an upper bound. Neighbours are counted within 1.32 times the cation's usual distance to its three nearest anions, and their means are over the cations. The mean bond length averages each kind of bond's median. The formation energy is from the elements' crystals and molecules, whose runs had their own cutoff and k-meshes, with no correction. The electrons' responses are plain r²SCAN's. The spectrum is of independent electrons on a finer mesh, with the empty bands raised by HSE06's shift. Tauc's line is fitted where α is 30,000 to 200,000 per cm, and no gap is given where it ends well below the cells' lowest transitions. The index is at 633 nm, from ε∞ in a finite field, with that spectrum's dispersion.", "check_against_measurements": {"summary": "Against measurements on dense films and bulk glasses of oxides and oxynitrides, this method's mean error, and its root-mean-square error in a change, were: density 1% low and 5% (45 cases); Young's modulus 18% low and 21% (29 cases); index 1% high and 3% (34 cases); dielectric constant κ 3% low and 37% (76 cases); Tauc gap 13% low and 23% (31 cases, and 1 with no value). Over amorphous materials of all sorts, they were 1% high and 2% for 50 bond lengths, and 1% high and 13% for 53 coordination numbers. No formation energy or thermal conductivity was compared.", "properties": {"density": {"bar": "met", "least_change_taken_as_resolved": "12%"}, "Young's modulus": {"bar": "missed, with an error in a change of 21% (23% among films), against a bar of 11% and 64% for predicting no change", "least_change_taken_as_resolved": "26%"}, "refractive index": {"bar": "missed, with an error in a change of 4.1% among films, against a bar of 3.5% and 19% for predicting no change", "least_change_taken_as_resolved": "7%"}, "dielectric constant κ": {"bar": "missed, with an error in a change of 37% (45% among films), against a bar of 15% and 90% for predicting no change", "least_change_taken_as_resolved": "57%"}, "Tauc gap": {"bar": "missed, with an error in a change of 23%, against a bar of 9% and 39% for predicting no change", "least_change_taken_as_resolved": "26%"}, "mean bond length": {"bar": "missed, with an error in a change of 2.7% among films, against a bar of 2% and 22% for predicting no change", "least_change_taken_as_resolved": "4%"}, "mean coordination number": {"bar": "missed, with an error in a change of 13% (15% among films), against a bar of 10% and 69% for predicting no change", "least_change_taken_as_resolved": "17%"}}}, "atoms_in_the_cell": {"Al": 16, "Hf": 10, "La": 7, "O": 62, "Sc": 5}, "density_g_per_cm3": 5.956, "youngs_modulus_gpa": 126.129, "mean_coordination": 5.658, "mean_bond_length_angstrom": 2.089, "formation_energy_ev_per_atom": -3.556, "static_dielectric_constant": 16.546, "refractive_index": 1.947, "tauc_gap_ev": 5.713, "bulk_modulus_gpa": 102.354, "shear_modulus_gpa": 48.713, "electronic_dielectric_constant": 3.699, "hse06_gap_between_levels_at_gamma_ev": 5.19, "failures": [], "structure_from_the_learned_potential": {"cubic_cell_side_angstrom": 10.725, "positions_angstrom": {"Al": [[7.862, 5.579, 7.281], [7.18, 2.765, 1.131], [10.356, 3.433, 6.62], [8.961, 8.674, 10.264], [9.965, 8.307, 2.52], [5.697, 0.799, 10.354], [9.669, 6.765, 4.661], [3.477, 1.472, 8.61], [2.874, 3.709, 6.883], [3.587, 2.301, 4.232], [5.24, 0.548, 2.655], [2.084, 7.024, 1.923], [1.298, 5.673, 5.15], [3.664, 7.097, 4.253], [2.809, 8.211, 6.754], [10.046, 5.302, 2.166]], "Hf": [[4.343, 8.601, 0.874], [2.356, 1.223, 0.964], [2.114, 4.226, 2.334], [8.926, 10.582, 4.976], [7.311, 5.816, 10.72], [5.772, 8.288, 8.786], [1.357, 0.71, 6.765], [10.623, 2.16, 3.581], [10.707, 6.533, 8.062], [5.006, 5.474, 6.245]], "La": [[2.019, 9.915, 3.895], [1.384, 9.28, 9.715], [5.248, 10.633, 6.198], [2.94, 5.672, 9.862], [7.25, 2.915, 4.752], [6.849, 7.767, 3.414], [10.551, 3.367, 10.234]], "O": [[3.48, 5.504, 1.423], [10.362, 1.881, 7.536], [1.845, 7.476, 8.158], [4.103, 4.606, 7.943], [2.322, 5.982, 3.695], [1.273, 4.263, 6.269], [3.988, 3.691, 5.51], [1.613, 9.487, 6.292], [6.274, 6.461, 1.627], [0.226, 6.861, 5.973], [4.001, 3.432, 2.858], [2.495, 0.058, 8.348], [0.683, 0.982, 10.528], [5.406, 1.371, 4.23], [7.027, 3.687, 2.627], [7.244, 4.96, 8.896], [3.084, 6.468, 5.993], [3.531, 7.905, 2.644], [0.83, 5.07, 9.109], [9.178, 10.343, 9.742], [0.905, 5.756, 1.434], [5.541, 9.562, 2.343], [9.367, 9.837, 6.838], [4.906, 1.786, 7.656], [2.237, 2.482, 7.906], [3.766, 8.687, 5.097], [7.496, 7.751, 10.112], [6.119, 3.982, 0.224], [0.725, 0.714, 2.272], [2.924, 1.08, 5.509], [8.867, 1.019, 3.278], [9.2, 9.203, 1.269], [1.807, 2.843, 3.851], [4.876, 7.15, 10.159], [0.197, 0.594, 4.992], [4.22, 8.797, 7.69], [5.46, 9.792, 10.222], [9.478, 4.724, 7.373], [0.943, 8.279, 2.502], [9.092, 6.78, 2.712], [3.458, 0.877, 2.743], [7.721, 1.09, 6.141], [6.193, 6.881, 7.214], [5.189, 6.134, 4.278], [4.071, 1.592, 10.247], [9.608, 3.063, 5.076], [2.498, 7.667, 0.283], [8.754, 7.051, 7.873], [6.932, 9.677, 7.838], [10.626, 3.56, 2.116], [8.085, 6.559, 5.396], [10.355, 7.756, 9.725], [6.898, 1.635, 9.324], [6.133, 1.302, 1.299], [2.09, 3.226, 0.57], [9.562, 8.681, 4.217], [9.014, 5.099, 0.634], [6.643, 4.301, 6.585], [2.998, 10.083, 0.624], [7.142, 9.436, 5.044], [8.744, 2.173, 0.584], [10.6, 5.391, 3.997]], "Sc": [[6.01, 3.33, 8.661], [5.259, 4.762, 2.133], [8.443, 0.49, 8.05], [9.716, 0.497, 0.93], [7.978, 8.353, 6.648]]}}, "structure_relaxed_by_dft": {"cubic_cell_side_angstrom": 10.709, "positions_angstrom": {"Al": [[7.847, 5.586, 7.254], [7.164, 2.782, 1.123], [10.337, 3.438, 6.615], [8.949, 8.659, 10.256], [9.958, 8.298, 2.527], [5.693, 0.793, 10.337], [9.654, 6.73, 4.646], [3.46, 1.449, 8.604], [2.876, 3.668, 6.875], [3.584, 2.301, 4.225], [5.238, 0.557, 2.647], [2.098, 7.011, 1.921], [1.294, 5.645, 5.14], [3.662, 7.084, 4.252], [2.808, 8.208, 6.748], [10.022, 5.295, 2.134]], "Hf": [[4.376, 8.558, 0.875], [2.359, 1.215, 0.966], [2.096, 4.225, 2.33], [8.913, 10.58, 4.972], [7.267, 5.817, 10.694], [5.775, 8.271, 8.763], [1.336, 0.7, 6.754], [10.601, 2.167, 3.563], [10.697, 6.531, 8.057], [4.994, 5.461, 6.238]], "La": [[2.027, 9.912, 3.878], [1.396, 9.266, 9.738], [5.24, 10.606, 6.19], [2.939, 5.648, 9.849], [7.234, 2.913, 4.743], [6.838, 7.768, 3.421], [10.557, 3.33, 10.185]], "O": [[3.463, 5.515, 1.434], [10.337, 1.892, 7.541], [1.847, 7.468, 8.147], [4.101, 4.574, 7.933], [2.318, 5.98, 3.697], [1.276, 4.23, 6.251], [3.985, 3.675, 5.498], [1.602, 9.465, 6.264], [6.223, 6.513, 1.614], [0.22, 6.829, 5.96], [3.989, 3.447, 2.859], [2.488, 0.032, 8.329], [0.692, 0.956, 10.52], [5.402, 1.376, 4.223], [7.024, 3.712, 2.619], [7.216, 4.974, 8.87], [3.089, 6.457, 5.993], [3.541, 7.891, 2.65], [0.833, 5.058, 9.085], [9.158, 10.327, 9.736], [0.903, 5.76, 1.427], [5.542, 9.556, 2.347], [9.375, 9.84, 6.838], [4.881, 1.776, 7.643], [2.216, 2.463, 7.913], [3.768, 8.674, 5.092], [7.487, 7.746, 10.09], [6.09, 3.991, 0.223], [0.714, 0.712, 2.276], [2.907, 1.082, 5.498], [8.842, 1.02, 3.269], [9.182, 9.184, 1.276], [1.799, 2.833, 3.836], [4.9, 7.097, 10.118], [0.194, 0.61, 4.986], [4.225, 8.789, 7.676], [5.457, 9.768, 10.21], [9.462, 4.727, 7.375], [0.952, 8.275, 2.493], [9.083, 6.768, 2.719], [3.461, 0.898, 2.747], [7.711, 1.095, 6.138], [6.184, 6.865, 7.191], [5.184, 6.099, 4.261], [4.058, 1.571, 10.239], [9.591, 3.063, 5.069], [2.534, 7.654, 0.284], [8.743, 7.054, 7.867], [6.937, 9.667, 7.827], [10.604, 3.557, 2.09], [8.079, 6.524, 5.405], [10.348, 7.743, 9.724], [6.883, 1.64, 9.301], [6.123, 1.313, 1.293], [2.09, 3.221, 0.563], [9.542, 8.668, 4.224], [8.979, 5.108, 0.619], [6.634, 4.284, 6.579], [3.021, 10.062, 0.665], [7.131, 9.432, 5.045], [8.723, 2.177, 0.574], [10.595, 5.363, 3.974]], "Sc": [[5.993, 3.339, 8.63], [5.241, 4.791, 2.162], [8.414, 0.505, 8.051], [9.681, 0.494, 0.939], [7.996, 8.352, 6.636]]}}, "run_times": ["melt and quench on the learned potential PET-MAD-S 1.6 (with VASP's single points, to correct its pressure), 6 runs (97 to 100 atoms): 4,171 to 9,650 s each on 4 vCPUs (AMD EPYC, Intel Xeon).", "r²SCAN+rVV10 relaxation in VASP, 6 runs (97 to 100 atoms): 288 to 679 s each on 16 vCPUs (AMD EPYC, Intel Xeon).", "r²SCAN response to a field in VASP, 4 runs (100 atoms): 1,803 to 3,723 s each on 16 vCPUs (AMD EPYC, Intel Xeon).", "r²SCAN response to a field in VASP (again, by damped steps, as the Born charges had missed their sum rule) (100 atoms): 3,499 s on 16 vCPUs (AMD EPYC).", "r²SCAN+rVV10 force constants in VASP, 4 runs (100 atoms): 659 to 1,227 s each on 16 vCPUs (AMD EPYC, Intel Xeon).", "r²SCAN+rVV10 elastic constants in VASP, 6 runs (97 to 100 atoms): 1,225 to 2,346 s each on 16 vCPUs (AMD EPYC, Intel Xeon).", "HSE06 levels in VASP, 4 runs (100 atoms): 306 to 468 s each on 16 vCPUs (AMD EPYC).", "r²SCAN optical spectrum in VASP, 4 runs (100 atoms): 698 to 942 s each on 16 vCPUs (AMD EPYC, Intel Xeon)."]}